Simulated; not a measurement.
{"material": "amorphous Sb₃₄Sn₈Se₅₈", "family": "selector and phase-change alloys", "design": {"base": "Se", "second": "Sb", "second_percent": 34, "third": "Sn", "third_percent": 8, "fourth": null, "fourth_percent": 0}, "nominal_atomic_percent": {"Sb": 34.0, "Se": 58.0, "Sn": 8.0}, "method": "One cell of this glass, which learned potentials quenched from the melt and DFT then relaxed. One cell's values scatter about the glass's. The melts were cooled under a load, which was chosen to bring six trial glasses near their measured densities. So fast a quench leaves more disorder than a real glass has, and the composition may really crystallise or unmix. VASP then calculated the cells in r²SCAN+rVV10 at one k-point, without spin. A cell counts as relaxed if no force is over 0.15 eV/Å. A learned potential proposes how the ions follow a strain or a field, and directions in which it slides are pinned. That can leave one cell's modulus a fifth too high. The moduli are Voigt's averages, an upper bound. Neighbours are counted within 0.4 Å of the sum of their covalent radii but not across four-membered rings, and their means are over the atoms. The mean bond length averages each kind of bond's median. The formation energy is from the elements' crystals and molecules, whose runs had their own cutoff and k-meshes, with no correction. The electrons' responses are plain r²SCAN's. The spectrum is of independent electrons on a finer mesh, with the empty bands raised by HSE06's shift. Tauc's line is fitted where α is 100,000 to 400,000 per cm. The index is at 1550 nm, from that spectrum alone. The index leaves out the defects' absorption, below the Tauc gap or under 0.25 eV in r²SCAN. A nearly gapless cell's index can be a fifth from the others'.", "check_against_measurements": {"summary": "Against measurements on chalcogenide films and glasses, this method's mean error, and its root-mean-square error in a change, were: density 3% low and 4% (32 cases, and 1 with no value); Young's modulus 14% low and 20% (32 cases); index 7% high and 11% (18 cases); dielectric constant κ 4% high and 24% (8 cases, and 2 with no value); Tauc gap 22% low and 29% (27 cases). Over amorphous materials of all sorts, they were 1% high and 2% for 50 bond lengths, and 1% high and 13% for 53 coordination numbers. Between like materials the Tauc gap did no better than predicting no change. There were too few cases to judge dielectric constant κ. No formation energy or thermal conductivity was compared.", "properties": {"density": {"bar": "met", "least_change_taken_as_resolved": "10%"}, "Young's modulus": {"bar": "missed, with an error in a change of 20%, against a bar of 13% and 44% for predicting no change", "least_change_taken_as_resolved": "22%"}, "refractive index": {"bar": "missed, with an error in a change of 11%, against a bar of 3.5% and 22% for predicting no change", "least_change_taken_as_resolved": "13%"}, "mean bond length": {"bar": "missed, with an error in a change of 2.7% among films, against a bar of 2% and 22% for predicting no change", "least_change_taken_as_resolved": "4%"}, "mean coordination number": {"bar": "missed, with an error in a change of 13% (15% among films), against a bar of 10% and 69% for predicting no change", "least_change_taken_as_resolved": "17%"}}, "failed": {"Tauc gap, between like materials": "an error in a change of 29%, against a bar of 9% and 24% for predicting no change"}}, "atoms_in_the_cell": {"Sb": 34, "Se": 58, "Sn": 8}, "density_g_per_cm3": 5.272, "youngs_modulus_gpa": 20.397, "mean_coordination": 2.6, "mean_bond_length_angstrom": 2.672, "formation_energy_ev_per_atom": -0.214, "static_dielectric_constant": 34.381, "refractive_index": 3.371, "tauc_gap_ev": 1.389, "bulk_modulus_gpa": 16.6, "shear_modulus_gpa": 7.874, "electronic_dielectric_constant": 10.558, "hse06_gap_between_levels_at_gamma_ev": 1.351, "failures": [], "structure_from_the_learned_potential": {"cubic_cell_side_angstrom": 14.44, "positions_angstrom": {"Sb": [[11.89, 4.924, 3.104], [13.107, 11.979, 7.519], [10.056, 8.383, 12.919], [6.548, 4.142, 11.415], [6.289, 8.088, 12.003], [7.988, 5.09, 7.682], [12.318, 0.964, 2.694], [2.313, 11.144, 4.796], [1.039, 2.92, 1.359], [2.099, 8.732, 7.667], [2.231, 2.229, 12.209], [13.101, 13.261, 11.255], [9.092, 13.889, 12.365], [4.467, 7.324, 3.278], [0.664, 5.022, 4.949], [9.181, 3.093, 14.398], [12.905, 4.007, 12.264], [0.005, 7.499, 11.044], [7.131, 10.539, 5.015], [2.975, 13.65, 0.597], [12.197, 5.714, 8.515], [10.561, 9.48, 9.227], [1.909, 1.39, 5.341], [1.296, 10.661, 12.862], [5.3, 5.127, 0.768], [5.981, 13.305, 3.072], [9.979, 8.026, 5.88], [10.229, 7.939, 2.128], [5.157, 14.14, 11.225], [8.439, 0.739, 1.547], [4.87, 3.249, 7.397], [7.527, 3.671, 3.858], [9.688, 13.394, 5.451], [3.575, 6.123, 9.737]], "Se": [[1.455, 3.11, 7.279], [2.953, 6.079, 1.541], [8.496, 4.872, 1.727], [10.71, 1.334, 11.76], [10.889, 11.94, 11.903], [0.493, 0.543, 2.168], [12.882, 0.042, 8.239], [4.425, 1.191, 5.94], [11.235, 14.18, 0.652], [6.034, 7.037, 9.633], [0.499, 11.591, 2.764], [2.456, 3.459, 3.729], [14.249, 5.857, 2.56], [8.532, 8.357, 8.012], [9.813, 5.419, 5.795], [0.307, 6.275, 8.7], [4.836, 13.698, 8.682], [12.419, 8.79, 3.446], [14.354, 12.771, 13.64], [13.009, 3.471, 5.034], [9.256, 11.522, 3.694], [3.019, 10.735, 0.456], [1.354, 12.826, 6.593], [1.008, 8.92, 5.267], [9.358, 9.876, 0.583], [6.163, 1.946, 2.493], [8.173, 6.595, 13.017], [4.169, 10.307, 7.194], [8.224, 9.845, 11.314], [11.743, 6.614, 10.888], [0.661, 5.368, 12.435], [5.649, 5.403, 4.631], [12.17, 8.346, 7.28], [12.062, 3.155, 1.214], [7.371, 2.612, 6.973], [4.909, 11.456, 11.408], [3.45, 13.819, 3.237], [9.385, 4.326, 9.693], [2.733, 8.309, 10.786], [5.584, 10.643, 2.951], [6.51, 12.883, 5.832], [12.335, 13.243, 5.013], [4.592, 5.468, 12.722], [11.502, 6.725, 0.294], [4.877, 2.538, 10.053], [12.826, 3.148, 9.709], [3.345, 2.166, 0.239], [2.531, 14.105, 11.846], [7.969, 13.919, 10.054], [10.359, 11.779, 8.021], [14.0, 9.035, 13.885], [6.192, 7.552, 1.37], [9.555, 1.24, 3.865], [14.234, 1.835, 13.094], [6.838, 2.357, 13.273], [3.463, 6.625, 7.136], [5.569, 13.517, 0.152], [13.802, 11.056, 10.069]], "Sn": [[10.21, 1.738, 9.137], [11.998, 11.528, 0.088], [0.53, 1.509, 9.246], [0.55, 8.837, 2.083], [6.672, 11.543, 9.239], [12.273, 11.421, 3.066], [2.767, 11.949, 8.875], [5.658, 10.819, 14.022]]}}, "structure_relaxed_by_dft": {"cubic_cell_side_angstrom": 14.496, "positions_angstrom": {"Sb": [[11.932, 4.897, 3.154], [13.152, 12.063, 7.478], [10.06, 8.369, 13.004], [6.556, 4.044, 11.336], [6.333, 8.119, 12.01], [8.072, 5.105, 7.729], [12.303, 0.973, 2.745], [2.413, 11.283, 4.918], [1.005, 2.97, 1.43], [2.085, 8.821, 7.746], [2.191, 2.191, 12.359], [13.111, 13.336, 11.252], [9.137, 13.907, 12.386], [4.39, 7.342, 3.127], [0.646, 4.971, 5.036], [9.207, 3.114, 14.455], [12.99, 4.071, 12.393], [0.055, 7.495, 11.112], [7.255, 10.582, 4.979], [2.896, 13.72, 0.637], [12.261, 5.608, 8.636], [10.696, 9.501, 9.263], [1.962, 1.388, 5.358], [1.19, 10.653, 12.965], [5.382, 5.165, 0.625], [5.98, 13.354, 3.042], [10.082, 8.075, 5.97], [10.272, 7.91, 2.193], [5.189, 14.273, 11.268], [8.449, 0.749, 1.553], [4.945, 3.28, 7.398], [7.489, 3.732, 3.841], [9.739, 13.436, 5.4], [3.622, 6.15, 9.69]], "Se": [[1.46, 3.047, 7.357], [2.995, 6.039, 1.346], [8.49, 4.904, 1.707], [10.774, 1.323, 11.881], [10.884, 12.03, 11.688], [0.445, 0.601, 2.271], [12.859, 0.093, 8.109], [4.503, 1.231, 5.955], [11.189, 14.151, 0.752], [6.057, 7.156, 9.608], [0.63, 11.598, 2.781], [2.489, 3.514, 3.764], [14.285, 5.841, 2.666], [8.642, 8.345, 8.119], [9.867, 5.473, 5.826], [0.351, 6.265, 8.827], [4.846, 13.778, 8.733], [12.451, 8.831, 3.48], [14.316, 12.824, 13.638], [13.042, 3.423, 5.11], [9.291, 11.628, 3.603], [3.015, 10.769, 0.379], [1.395, 13.01, 6.666], [0.963, 9.146, 5.369], [9.374, 9.84, 0.633], [6.178, 1.982, 2.451], [8.177, 6.572, 13.054], [4.158, 10.389, 7.265], [8.277, 9.863, 11.392], [11.845, 6.579, 10.978], [0.712, 5.387, 12.56], [5.661, 5.538, 4.579], [12.275, 8.277, 7.385], [12.059, 3.163, 1.231], [7.446, 2.622, 7.076], [4.929, 11.565, 11.421], [3.459, 13.912, 3.266], [9.553, 4.393, 9.706], [2.744, 8.27, 10.838], [5.559, 10.705, 3.025], [6.73, 12.915, 5.881], [12.416, 13.262, 4.853], [4.671, 5.445, 12.624], [11.514, 6.696, 0.343], [4.782, 2.523, 10.043], [12.957, 3.095, 9.877], [3.299, 2.116, 0.324], [2.571, 14.132, 12.009], [7.989, 14.102, 10.092], [10.412, 11.714, 7.87], [13.945, 9.106, 14.113], [6.175, 7.609, 1.285], [9.515, 1.294, 3.885], [14.268, 1.869, 13.28], [6.859, 2.358, 13.272], [3.428, 6.73, 7.107], [5.529, 13.572, 0.221], [13.862, 11.166, 9.999]], "Sn": [[10.293, 1.748, 9.249], [11.911, 11.489, 0.022], [0.507, 1.331, 9.221], [0.572, 8.858, 2.189], [6.717, 11.697, 9.255], [12.469, 11.45, 2.937], [2.77, 12.041, 8.972], [5.652, 10.877, 14.013]]}}, "run_times": ["melt and quench on a learned NEP in LAMMPS, and an anneal on PET-MAD-S 1.6, 6 runs (100 atoms): 1,000 to 1,262 s each on 4 vCPUs (AMD EPYC).", "r²SCAN+rVV10 relaxation in VASP, 6 runs (100 atoms): 497 to 1,905 s each on 16 vCPUs (AMD EPYC, Intel Xeon).", "r²SCAN response to a field in VASP, 3 runs (100 atoms): 1,797 to 2,712 s each on 16 vCPUs (AMD EPYC, Intel Xeon).", "r²SCAN+rVV10 force constants in VASP, 3 runs (100 atoms): 366 to 639 s each on 16 vCPUs (AMD EPYC, Intel Xeon).", "r²SCAN+rVV10 elastic constants in VASP, 6 runs (100 atoms): 605 to 1,393 s each on 16 vCPUs (AMD EPYC, Intel Xeon).", "HSE06 levels in VASP, 4 runs (100 atoms): 200 to 369 s each on 16 vCPUs (AMD EPYC, Intel Xeon).", "r²SCAN optical spectrum in VASP, 4 runs (100 atoms): 417 to 941 s each on 16 vCPUs (AMD EPYC).", "r²SCAN response to a field in VASP, with no result: 3,243 s on 16 vCPUs (Intel Xeon)."]}